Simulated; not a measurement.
{"formula": "SrSn3Cl8", "space_group": "Pm-3m", "property": "band gap", "method": {"name": "HSE06, without phonons or spin–orbit coupling, but for the values that name the coupling", "program": "dft", "known_error": "In our tests on 31 oxides and halides of Zn, Cd, Ga, In, Ge, Sn or Sb, HSE06's gap was nearly always narrower than the measured one, by 0.55 eV on average."}, "notes": ["The change that spin–orbit coupling makes to the gap is from HSE06 made self-consistent with it."], "caution": "The crystal's structure or ground state is in some doubt; see the notes after the results.", "values": {"band_gap_eV": 3.47, "gap_type": "indirect", "valence_top_at": "R", "conduction_bottom_at": "X", "least_direct_gap_eV": 3.94, "least_direct_gap_at": "X", "band_gap_with_spin_orbit_eV": 3.42, "least_direct_gap_with_spin_orbit_eV": 3.9}, "structure": {"cell": {"a": 6.886}, "sites": [["Sr", "1a", 0, 0, 0], ["Sn", "3c", 0, 0.5, 0.5], ["Cl", "8g", 0.251, 0.251, 0.251]], "relaxed_in": "r²SCAN+rVV10", "starting_structure": "a calculated one from the Alexandria database"}, "ground_state": {"method": "r²SCAN+rVV10", "program": "dft", "energy_above_hull_meV_per_atom": 59, "band_gap_eV": 2.86, "band_gap_with_spin_orbit_eV": 2.82, "magnetic_order": "none"}, "notes_on_the_results": {"notes": ["The remaining notes are on the crystal's structure and ground state.", "The crystal's relaxation began in space group R-3m with 12 atoms in the primitive cell, and ended within 0.03 Å of the higher symmetry of space group Pm-3m.", "The crystal's strongest bonds, judged by their lengths, formed layers before its relaxation, and now form a three-dimensional network."]}, "run_times": {"this_property": ["HSE06 single point (12 atoms, 32 k-points): 8 s on 16 vCPUs (AMD EPYC).", "HSE06 single point with band energies (12 atoms, 3×3×3 k-mesh, bands at 2 k-points): 21 s on 16 vCPUs (Intel Xeon).", "HSE06+SOC single point with band energies (12 atoms, 3×3×3 k-mesh, bands at 2 k-points): 86 s on 32 vCPUs (Intel Xeon).", "Together these used 54 vCPU-minutes."]}}